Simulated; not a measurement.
{"formula": "BaB6", "space_group": "Pm-3m", "property": "electron–phonon coupling and superconductivity", "method": {"name": "An attempt at harmonic phonons and their coupling to the electrons by linear response in r²SCAN, without spin–orbit coupling", "program": "dft", "known_error": "In our tests on 39 superconductors it gave 0.3 to 5.5 times the measured transition temperature, and typically 1.3 times, on 20 its λ was typically 1.5 times the value inferred from experiment, and a few metals that hardly superconduct, or don't, got transitions of up to 12 K."}, "caution": "The crystal's structure or ground state is in some doubt; see the notes after the results.", "values": {"electron_phonon_coupling_lambda": null, "superconducting_temperature_K": null}, "structure": {"cell": {"a": 4.268}, "sites": [["Ba", "1a", 0, 0, 0], ["B", "6f", 0.2058, 0.5, 0.5]], "relaxed_in": "r²SCAN", "starting_structure": "a measured one from the Crystallography Open Database"}, "ground_state": {"method": "r²SCAN", "program": "dft", "energy_above_hull_meV_per_atom": 0, "magnetic_order": "none"}, "notes_on_the_results": {"notes": ["No value is given. On its mesh of k-points, and without spin–orbit coupling, r²SCAN gives it a gap of about 0.2 eV, so the linear response wasn't started. The crystal may be a semiconductor, or a semimetal whose small pockets that mesh misses.", "The remaining notes are on the crystal's structure and ground state.", "The ground state's bands, in r²SCAN, touch or overlap only slightly, and that functional can close a real gap."]}, "run_times": {"this_property": ["r²SCAN single point, 2 runs (7 atoms): 6 s (108 k-points) and 8 s (500 k-points) on 4 vCPUs (AMD EPYC).", "r²SCAN relaxation, 2 runs (7 atoms, 4 steps): 5 s (500 k-points) and 10 s (256 k-points) on 4 vCPUs (AMD EPYC).", "Together these used 1.9 vCPU-minutes."]}}